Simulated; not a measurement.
{"formula": "BaNi2P4", "space_group": "Immm", "property": "electric field gradients and quadrupole couplings", "method": {"name": "r²SCAN", "program": "our DFT code", "known_error": "In our tests on 74 crystals, 83 quadrupole couplings of various elements lay typically 10% from the measured ones, and within 25% four times in five, though small ones can be far off."}, "notes": ["The gradients are for atoms at rest. Vzz is the tensor's principal value of largest size. A coupling is the size of eQVzz/h, for the isotope's tabulated quadrupole moment Q (Stone, IAEA, INDC(NDS)-0833, 2021). A site's number counts its element's sites in the structure's order.", "The gradient at Ni is less sure than the known error says. In our repeats of gradients over 0.3 × 10²¹ V/m² that passed our other checks, our DFT code's and VASP's sizes differed by over a quarter at 17 of 48 sites of Ni and 12 of 44 of Ir, against 4% of all others."], "caution": "Some of these results are doubtful; see the notes after them.", "structure": {"cell": {"a": 5.805, "b": 6.389, "c": 6.623}, "sites": [["Ba", "2a", 0, 0, 0], ["Ni", "4f", 0.2301, 0.5, 0], ["P", "4h", 0, 0.2495, 0.5], ["P", "4j", 0.5, 0, 0.239]], "relaxed_in": "r²SCAN", "starting_structure": "a calculated one from the Materials Project"}, "values": {"sites": {"Ba": {"Vzz_1e21_V_per_m2": -5.36, "asymmetry": 0.93, "Vzz_axis": "along a", "isotope": "137Ba", "quadrupole_coupling_size_MHz": 30.6, "highest_NQR_line_MHz": 17.4}, "Ni": {"Vzz_1e21_V_per_m2": -1.75, "asymmetry": 0.9, "isotope": "61Ni", "quadrupole_coupling_size_MHz": 6.84, "highest_NQR_line_MHz": 3.85}, "P1": {"Vzz_1e21_V_per_m2": -7.85, "asymmetry": 0.83}, "P2": {"Vzz_1e21_V_per_m2": 7.13, "asymmetry": 0.47}}}, "ground_state": {"method": "r²SCAN", "program": "our DFT code", "energy_above_hull_meV_per_atom": 0, "magnetic_order": "none"}, "notes_on_the_results": {"notes": ["At Ni, P1 and P2, a coarser mesh of k-points may change the gradient by up to a quarter, or by 0.04 × 10²¹ V/m² where it is small.", "Where the asymmetry is near 1, Vzz's sign and axis say little."]}, "run_times": {"this_property": ["Our DFT code, r²SCAN single point with electric field gradients, 2 runs (7 atoms): 9 s (12×12×12 k-mesh) and 16 s (15×15×15 k-mesh) on 16 vCPUs (AMD EPYC)."]}}